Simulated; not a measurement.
{"title": "SiH₂* → SiH* + H*, bridging the two atoms of one dimer (Ge and Ge) on Si(001)-2×1", "sort": "decomposition of an adsorbed fragment", "process": "epitaxy on Si from the vapour, or its doping, pretreatment or contamination", "equation": "SiH₂* → SiH* + H*", "surface": "Si(001)-2×1: rows of dimers, eight to a cell. It is clean but for the reacting site. The site is the two atoms of one dimer (Ge and Ge), which the group bridges. In the equation, * marks a group on the surface.", "series": [{"series": "decomposition of an adsorbed fragment, as the site's atoms change (reaction: SiH₂* → SiH* + H*; crystal: Si; face: (001)-2×1; cover of the other sites: none; site: the two atoms of one dimer, bridged)", "what_changes": "the site's atoms", "here": "bridging the two atoms of one dimer (Ge and Ge)"}, {"series": "decomposition of an adsorbed fragment, as the site changes (reaction: SiH₂* → SiH* + H*; crystal: Si; face: (001)-2×1; cover of the other sites: none; site's atoms: Ge and Ge)", "what_changes": "the site", "here": "bridging the two atoms of one dimer (Ge and Ge)"}], "method": {"slab": "The slab has 7 atomic layers, and was built at the bulk's r²SCAN+rVV10 lattice constants. Its lowest two layers are held, as is the underside's ending of H. The top's reconstruction and cover were chosen, and weren't tested against others. For this record DFT relaxed all but the 64 held atoms of the slab's 147 (Ge₂Si₁₁₁H₃₄), in a periodic cell of 15.37 by 15.37 Å at 90° (2.36 nm²) that is 25 Å high.", "dft": "Plane-wave PAW DFT in our DFT code, with a cutoff of 510 eV (around which the plane waves fade out), the single k-point (0.25, 0.25), Gaussian smearing of 0.02 eV and a dipole correction. Structures were converged on r²SCAN+rVV10's own forces, to 0.03 eV/Å unless a doubt says otherwise, by our optimiser, in which a learned potential only chooses the next point. Each energy is then a single point with a search for lower electronic states, magnetic ones included. The values in HSE06-D3(BJ), rev-vdW-DF2 and RPBE are such single points on r²SCAN+rVV10's structures, and not those methods' own minima or saddles. RPBE has no dispersion term, so can put a state that dispersion binds, as it does a large adsorbed molecule, far too high. The values on a finer k-mesh are single points on the same structures. VASP 6.6.1 repeated r²SCAN+rVV10's single points, with its own PAW datasets and a cutoff of 600 eV.", "search": "Paths were searched with the potential PET-MAD (PET-MAD-S 1.6, learned from r²SCAN without spin), with D3(BJ) added. From 4 choices of reacting atoms it relaxed 103 poses with the bonds half made, tried to climb from 10 of them to saddles, and drove the bonds from 10 other starts, and found 19 paths, repeats included. 2 of the lowest paths were then tried in DFT. The record gives one that runs downhill from the gas if there is one, and otherwise the lowest, preferring those without side reactions. Each saddle has a negative curvature in DFT, and was followed down on both sides. A lower path, or another reaction altogether, may exist.", "zero_point_terms": "They are harmonic, from the vibrations of 9 atoms at and around the reacting bonds, with all the others held. Each is for r²SCAN+rVV10's own states, and needn't suit a method whose value is between others.", "warnings": "The optimiser's points go through the program's interface for dynamics, which can warn of a trajectory's energy whenever the search jumps to an unrelated structure. A real change of electronic state at a given structure shows against its single point, and is then listed as a doubt."}, "known_errors": ["This sort of step missed our check against measurements. Against a barrier that we estimated from the measured lifetime of SiH₃ on Si(001) and an assumed prefactor, with zero-point terms added and the lowest of our mechanisms, r²SCAN+rVV10 was 0.34 eV too low (36% of its size). On the same structures the error was 0.34 eV (37%) in HSE06-D3(BJ), 0.53 eV (56%) in rev-vdW-DF2, 0.40 eV (43%) in RPBE.", "In 94 random steps of this kind, a second search with two to four times the tries found a path more than 0.1 eV lower, or one with no barrier, in 6, where barriers averaged 1.0 eV. Six slower ones hadn't ended, and neither search can find a mechanism that wasn't among its routes.", "On our structures, mostly of non-metals, VASP's single points repeated 133 of r²SCAN+rVV10's barriers to 0.008 eV on average (1% of their mean size), and 159 reaction energies to 0.012 eV (1%). A finer k-mesh moved such values by under 0.01 eV on average (under 1%), and by 0.17 eV at most.", "Energies are electronic ones, extrapolated to no smearing, with no zero-point, thermal or entropy terms and no spin–orbit coupling. They hold for this slab and coverage, and the slab's size wasn't varied for this case."], "doubts": ["Some of these results are doubtful; see the notes after them."], "reacting_bonds": {"site_and_mechanism": "the group's H moves to a surface Si atom that is two bonds from its site", "bonds_to_form": ["H147–Si8"], "bonds_to_break": ["Si145–H147"]}, "outcome": "One saddle was found on the path.", "values": [{"quantity": "barrier", "definition": "The energy of the saddle less that of the surface before the step.", "eV": {"r²SCAN+rVV10": 1.04, "HSE06-D3(BJ)": 1.1, "rev-vdW-DF2": 0.89, "RPBE": 0.91, "r²SCAN+rVV10 on a finer k-mesh": 1.04, "r²SCAN+rVV10 in VASP": 1.05}, "agreement": "The slab's 3 methods with dispersion span 0.21 eV, or 20% of r²SCAN+rVV10's value.", "zero_point_term_to_add_eV": {"r²SCAN+rVV10": -0.1}}, {"quantity": "reverse barrier", "definition": "The energy of the saddle less that of the path's end.", "eV": {"r²SCAN+rVV10": 1.05, "HSE06-D3(BJ)": 1.07, "rev-vdW-DF2": 0.83, "RPBE": 0.83, "r²SCAN+rVV10 on a finer k-mesh": 1.05, "r²SCAN+rVV10 in VASP": 1.06}, "agreement": "The slab's 3 methods with dispersion span 0.24 eV, or 23% of r²SCAN+rVV10's value.", "zero_point_term_to_add_eV": {"r²SCAN+rVV10": -0.09}}, {"quantity": "reaction energy", "definition": "The energy of the path's end less that of the surface before the step. It's negative where the step releases energy. The product is the minimum in which this path ends, and may not be the lowest.", "eV": {"r²SCAN+rVV10": -0.01, "HSE06-D3(BJ)": 0.04, "rev-vdW-DF2": 0.06, "RPBE": 0.08, "r²SCAN+rVV10 on a finer k-mesh": -0.01, "r²SCAN+rVV10 in VASP": -0.01}, "agreement": "The slab's 3 methods with dispersion lie on both sides of zero, and span 0.07 eV.", "zero_point_term_to_add_eV": {"r²SCAN+rVV10": -0.02}}], "rate_constants": {"about": "log₁₀ of rates in s⁻¹ over one saddle at one site, by harmonic transition-state theory. Each takes its method's energies, and r²SCAN+rVV10's quantum vibrations of the atoms that the zero-point terms cover, with those under 50 cm⁻¹ raised to that. The spread is that of the methods with dispersion. It isn't the whole error, since tunnelling, other paths, anharmonic motion and the other atoms' entropy are left out. None is given where a barrier is too low for the theory, or from a molecule that the method binds by under 3kT. They haven't been checked against measurements, and aren't rates of growth or etching.", "tables": [{"of": "From the surface before the step over the saddle.", "rates": [{"celsius": 400, "log10_per_second": {"r²SCAN+rVV10": 5.5, "HSE06-D3(BJ)": 5.1, "rev-vdW-DF2": 6.7, "RPBE": 6.5}, "spread_in_decades": 1.6}, {"celsius": 600, "log10_per_second": {"r²SCAN+rVV10": 7.2, "HSE06-D3(BJ)": 6.9, "rev-vdW-DF2": 8.1, "RPBE": 8.0}, "spread_in_decades": 1.2}, {"celsius": 800, "log10_per_second": {"r²SCAN+rVV10": 8.3, "HSE06-D3(BJ)": 8.0, "rev-vdW-DF2": 9.0, "RPBE": 8.9}, "spread_in_decades": 1.0}, {"celsius": 1000, "log10_per_second": {"r²SCAN+rVV10": 9.0, "HSE06-D3(BJ)": 8.8, "rev-vdW-DF2": 9.6, "RPBE": 9.5}, "spread_in_decades": 0.8}]}, {"of": "Backwards from the path's end over the saddle.", "rates": [{"celsius": 400, "log10_per_second": {"r²SCAN+rVV10": 5.8, "HSE06-D3(BJ)": 5.7, "rev-vdW-DF2": 7.4, "RPBE": 7.4}, "spread_in_decades": 1.7}, {"celsius": 600, "log10_per_second": {"r²SCAN+rVV10": 7.5, "HSE06-D3(BJ)": 7.4, "rev-vdW-DF2": 8.8, "RPBE": 8.8}, "spread_in_decades": 1.4}, {"celsius": 800, "log10_per_second": {"r²SCAN+rVV10": 8.6, "HSE06-D3(BJ)": 8.5, "rev-vdW-DF2": 9.6, "RPBE": 9.6}, "spread_in_decades": 1.1}, {"celsius": 1000, "log10_per_second": {"r²SCAN+rVV10": 9.3, "HSE06-D3(BJ)": 9.3, "rev-vdW-DF2": 10.2, "RPBE": 10.2}, "spread_in_decades": 0.9}]}]}, "notes": ["A separate search over sites and conformers found no product of this equation alone that lies more than 0.05 eV below this path's.", "HSE06-D3(BJ)'s values are less sure, since the program warned of the surface before the step, the saddle and the path's end (dispersion reference change)."], "states": {"about": "All of these are r²SCAN+rVV10's, unless a key names another method. An atom's number is its place in the cell, and a bonded neighbour is any atom within about 1.3 times the sum of the covalent radii, which at a saddle can be a mere contact. Energies count from the surface before the step, with any arriving gas far away. An imaginary wavenumber is from DFT's curvature along a direction that the optimiser's model gave, so its size is a lower limit. Stiff vibrations are the harmonic ones above 1300 cm⁻¹, of the atoms around the reacting bonds alone. Bader's charges are left out where their basins were doubtful, and on a slab with covalent bonds between like atoms, where their signs can mislead. Löwdin's are on another scale, and are too positive by the electrons that their orbitals miss, as their mean shows. Atoms' moments are Hirshfeld's. A slab's gap and edges are those of the whole thin slab at its k-points, surface states and underside included, so they aren't the material's own. Those points omit Γ, so they can overstate even the slab's gap, and serve only to compare states. The dipole is the whole cell's, and is positive where its positive end is on top.", "in_order": [{"state": "the surface before the step", "is": "a minimum", "energy_eV": 0.0, "lengths_Å": {"H147–Si8": 3.81, "Si145–H147": 1.48}, "stiff_vibrations_per_cm": [2207, 2237], "bonded_neighbours_Å": {"Si8": "Si7 2.33, Si20 2.38, Si24 2.38", "Si145": "H147 1.48, H146 1.48, Ge12 2.33, Ge11 2.36", "H147": "Si145 1.48"}, "loewdin_charges_e": {"Si8": -0.14, "Si145": 0.43, "H147": -0.04, "mean of all atoms": 0.04}, "gap_eV": {"r²SCAN+rVV10": 0.54, "HSE06-D3(BJ)": 0.89}, "band_edges_from_the_vacuum_eV": {"r²SCAN+rVV10": {"highest_filled": -5.12, "lowest_empty": -4.58}, "HSE06-D3(BJ)": {"highest_filled": -5.27, "lowest_empty": -4.37}}, "dipole_e_Å": -0.13}, {"state": "the path's start", "is": "a minimum", "energy_eV": 0.0, "lengths_Å": {"H147–Si8": 3.76, "Si145–H147": 1.48}}, {"state": "the saddle", "is": "a saddle", "energy_eV": 1.04, "lengths_Å": {"H147–Si8": 1.7, "Si145–H147": 1.99}, "angles_deg": {"Si145–H147–Si8": 136}, "imaginary_wavenumber_per_cm": 839, "stiff_vibrations_per_cm": [2106], "bonded_neighbours_Å": {"Si8": "H147 1.70, Si7 2.36, Si24 2.37, Si20 2.41", "Si145": "H146 1.50, Ge12 2.31, Ge11 2.43", "H147": "Si8 1.70"}, "loewdin_charges_e": {"Si8": 0.0, "Si145": 0.19, "H147": -0.01, "mean of all atoms": 0.04}, "gap_eV": {"r²SCAN+rVV10": 0.41, "HSE06-D3(BJ)": 0.72}, "dipole_e_Å": -0.22}, {"state": "the path's end", "is": "a minimum", "energy_eV": -0.01, "lengths_Å": {"H147–Si8": 1.49, "Si145–H147": 4.25}, "stiff_vibrations_per_cm": [2025, 2173], "bonded_neighbours_Å": {"Si8": "H147 1.49, Si24 2.35, Si20 2.35, Si7 2.39", "Si145": "H146 1.52, Ge12 2.38, Ge11 2.38", "H147": "Si8 1.49"}, "loewdin_charges_e": {"Si8": 0.18, "Si145": 0.09, "H147": -0.04, "mean of all atoms": 0.04}, "moments_muB": {"cell": 0.0, "Si7": -0.56, "Si145": 0.22, "Ge12": 0.19, "Ge11": 0.18}, "gap_eV": {"r²SCAN+rVV10": 0.47, "HSE06-D3(BJ)": 0.81}, "dipole_e_Å": -0.31}]}, "structures": {"about": "Positions in Å of the reacting groups and the atoms that hold them, with the vacuum along +z. The slab is periodic in its plane, so two bonded atoms may be printed a cell apart. The minima and saddles are r²SCAN+rVV10's.", "the path's start": "Si7 8.74 3.80 14.56; Si8 10.97 3.83 15.28; Ge11 8.02 7.68 15.19; Ge12 11.11 7.69 14.99; Si20 11.44 2.02 13.80; Si24 11.40 5.64 13.80; Si145 9.72 7.69 16.84; H146 9.67 8.92 17.66; H147 9.68 6.45 17.65", "the saddle": "Si7 8.56 3.79 14.50; Si8 10.83 3.97 15.15; Ge11 8.14 7.54 15.29; Ge12 11.04 7.70 15.02; Si20 11.48 2.04 13.87; Si24 11.41 5.75 13.70; Si145 9.89 6.80 16.81; H146 9.88 7.74 17.98; H147 10.56 4.96 16.51", "the path's end": "Si7 8.41 3.82 14.92; Si8 10.80 3.83 15.00; Ge11 8.24 7.67 15.07; Ge12 11.00 7.70 15.04; Si20 11.44 1.95 13.75; Si24 11.44 5.73 13.77; Si145 9.65 7.66 16.99; H146 9.63 9.17 17.11; H147 11.34 3.81 16.39"}, "notes_on_the_results": {"doubts": ["A lower electronic state turned up at the path's end, and was relaxed there. The path itself was followed in a higher one."]}, "run_times": ["relaxations with the learned potential PET-MAD and D3(BJ) (147 atoms): 46 s on 8 vCPUs (AMD EPYC).", "r²SCAN+rVV10 relaxation in our DFT code, with the learned potential PET-MAD choosing the steps, 20 runs (147 to 149 atoms): 55 to 2,556 s each on 16 vCPUs (AMD EPYC, Intel Xeon).", "r²SCAN+rVV10 single point in our DFT code, with a search for lower electronic states, 21 runs (147 atoms): 129 to 924 s each on 16 vCPUs (AMD EPYC, Intel Xeon).", "search for the step's paths with the learned potential PET-MAD and D3(BJ) (147 atoms): 815 s on 16 vCPUs (AMD EPYC).", "r²SCAN+rVV10 search for saddles and their ends in our DFT code, with the learned potential PET-MAD choosing the steps (147 atoms): 770 s on 16 vCPUs (AMD EPYC).", "rev-vdW-DF2 single point in our DFT code, with a search for lower electronic states (147 atoms): 90 s on 16 vCPUs (AMD EPYC).", "RPBE single point in our DFT code, with a search for lower electronic states (147 atoms): 74 s on 16 vCPUs (AMD EPYC).", "HSE06-D3(BJ) single point in our DFT code, with a search for lower electronic states (147 atoms): 19 s on one H200.", "r²SCAN+rVV10 single point in our DFT code, with a search for lower electronic states (147 atoms): 294 s on 32 vCPUs (AMD EPYC).", "rev-vdW-DF2 single points on 2 structures in our DFT code, with a search for lower electronic states (147 atoms): 275 s on 16 vCPUs (AMD EPYC).", "RPBE single points on 2 structures in our DFT code, with a search for lower electronic states (147 atoms): 149 s on 16 vCPUs (AMD EPYC).", "HSE06-D3(BJ) single points on 2 structures in our DFT code, with a search for lower electronic states (147 atoms): 43 s on one H200.", "r²SCAN+rVV10 single points on 2 structures in our DFT code, with a search for lower electronic states (147 atoms): 891 s on 60 vCPUs (Intel Xeon).", "r²SCAN+rVV10 force constants by finite differences in our DFT code, 3 runs (147 atoms): 701 to 3,015 s each on 16 vCPUs (AMD EPYC).", "search for the lowest product with the learned potential PET-MAD and D3(BJ) (147 atoms): 301 s on 16 vCPUs (Intel Xeon)."]}